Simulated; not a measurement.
{"formula": "Cu5AuZnGa2", "space_group": "Cmc2_1", "property": "orbital make-up of the electronic states", "method": {"name": "r²SCAN, with Löwdin's projections of the states", "program": "our DFT code", "known_error": "In our tests on 61 crystals, our DFT code and VASP agreed within 0.05 eV on a centre and 1 point on a share nine times in ten, but another choice of orbitals often changes a share by 10 to 60% of itself, and typically moves a centre by 0.1 eV, or by 0.3 for an early metal's d and 0.7 for a metal's p."}, "notes": ["Our DFT code projects the states on free atoms' orbitals, made orthogonal by Löwdin's method, and our own script averages over energy, so counts and shares are approximate.", "A shell's centre is the mean energy of the middle 80% of its filled states, over all its element's atoms, and its marks are the means around their 10% and 90% points. Its count includes its share of the bonds, so a formally empty shell has one too.", "In our tests against measurement (in arXiv:1505.05245 and arXiv:2007.11150), r²SCAN put the d states of Zn and Cd 1.6 to 3.2 eV too high.", "Energies are from the Fermi level, and states are counted down to −12 eV, or −17 for Zn 3d, Ga 4s and Ga 4p. A shell may have gaps between its marks, so its centre is a mean and needn't be a level. Weight in a distant band can pull a mark far out, and the centre too.", "Densities of states are of both spins, and are converged to about 5%, except beside narrow peaks and in dips. Those at the Fermi level are averaged over about 0.1 eV, so beside a steep edge they take in its tail.", "The rest of the states lies in shells that aren't named, such as most elements' outer s, or in no orbital, as between the atoms. Most metals' empty p shells aren't projected on, so their neighbours' counts and shares take in part of that weight.", "These states are calculated without spin–orbit coupling, which would split Au 5d."], "values": {"filled_shells": {"Cu 3d": {"electrons_per_atom": 9.8, "centre_eV": -3.26, "lower_mark_eV": -4.7, "upper_mark_eV": -2.2}, "Au 5d": {"electrons_per_atom": 9.7, "centre_eV": -5.23, "lower_mark_eV": -6.6, "upper_mark_eV": -3.1}, "Zn 3d": {"electrons_per_atom": 10.0, "centre_eV": -7.48, "lower_mark_eV": -7.7, "upper_mark_eV": -6.8}, "Ga 4s": {"electrons_per_atom": 1.4, "centre_eV": -6.87, "lower_mark_eV": -9.8, "upper_mark_eV": -1.3}, "Ga 4p": {"electrons_per_atom": 2.7, "centre_eV": -3.98, "lower_mark_eV": -7.7, "upper_mark_eV": -0.6}}, "states_at_the_fermi_level_per_eV_per_atom": 0.27, "mean_states_per_eV_per_atom_in_ranges_from_the_fermi_level": {"−1.5 to 0 eV": 0.34, "−0.3 to 0 eV": 0.31, "0 to 0.3 eV": 0.26, "0 to 1.5 eV": 0.24}, "shares_at_the_fermi_level_percent": {"Ga 4p": 36, "Cu 3d": 18, "Ga 4s": 6, "Au 5d": 3, "the rest": 36}, "states_at_the_fermi_level_per_eV_per_atom_of_its_element": {"Cu 3d": 0.09, "Au 5d": 0.084, "Zn 3d": 0.007, "Ga 4s": 0.08, "Ga 4p": 0.44}}, "structure": {"cell": {"a": 3.745, "b": 12.867, "c": 10.184}, "sites": [["Cu", "4a", 0, 0.0047, 0], ["Cu", "4a", 0, 0.2008, 0.0614], ["Cu", "4a", 0, 0.3895, 0.1183], ["Cu", "4a", 0, 0.4127, 0.8752], ["Cu", "4a", 0, 0.4135, 0.6297], ["Au", "4a", 0, 0.3721, 0.3734], ["Zn", "4a", 0, 0.241, 0.7424], ["Ga", "4a", 0, -0.0005, 0.7469], ["Ga", "4a", 0, 0.1888, 0.474]], "relaxed_in": "r²SCAN", "starting_structure": "a calculated one from the Alexandria database"}, "ground_state": {"method": "r²SCAN", "program": "our DFT code", "energy_above_hull_meV_per_atom": 82, "magnetic_order": "none"}, "notes_on_the_results": {"notes": ["Within 1.5 eV of the Fermi level the density of states, per eV and atom and averaged over about 0.1 eV, is highest (0.39) at the lower end of that range. Within 1.5 eV of the Fermi level it is lowest (0.22) at the upper end of that range."]}, "run_times": {"this_property": ["Our DFT code, r²SCAN single point with density of states (18 atoms, 400 k-points, 2,268-point k-mesh for the density of states): 5.7 min on 16 vCPUs (Intel Xeon)."]}}